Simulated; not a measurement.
{"formula": "Sc3PdGe3", "space_group": "C2/m", "property": "Bader charges", "method": {"name": "r²SCAN, with Bader's analysis of the density", "program": "our DFT code", "known_error": "In our tests on over 100 crystals, our DFT code's and VASP's mean charges of an element differed by 0.01 e in the median, and by about 0.3 e at most, in perchlorates, where our DFT code's match a calculation with all the electrons."}, "notes": ["Sites are numbered by element in the order of the structure's list, and are given only where an element's atoms differ by 0.05 e or more.", "A Bader charge is not an oxidation state: in a salt it's usually smaller, and in an alloy it also counts how the atoms share the space.", "Our own script averages the atoms' charges, and gives any maximum of the density on a bond between two like atoms of a non-metal or metalloid to those atoms.", "Electrons between the atoms, as in an electride, count as an atom's unless the density has a maximum there."], "values": {"mean_charges_e": {"Sc": 1.53, "Pd": -0.98, "Ge": -1.2}, "charges_of_unlike_sites_e": {"Sc1": 1.57, "Sc2": 1.48, "Sc3": 1.53, "Ge1": -1.55, "Ge2": -0.63, "Ge3": -1.42}, "mean_basin_volumes_Å3": {"Sc": 11.9, "Pd": 20.8, "Ge": 24.2}}, "structure": {"cell": {"a": 10.199, "b": 4.09, "c": 13.136, "beta": 109.54}, "sites": [["Sc", "4i", 0.024, 0, 0.3768], ["Sc", "4i", 0.1001, 0, 0.9225], ["Sc", "4i", 0.2343, 0, 0.225], ["Pd", "4i", 0.2639, 0, 0.5996], ["Ge", "4i", 0.3731, 0, 0.9246], ["Ge", "4i", 0.3757, 0, 0.4471], ["Ge", "4i", 0.4791, 0, 0.7692]], "relaxed_in": "r²SCAN", "starting_structure": "a calculated one from the Alexandria database"}, "ground_state": {"method": "r²SCAN", "program": "our DFT code", "energy_above_hull_meV_per_atom": 11, "magnetic_order": "none"}, "run_times": {"this_property": ["Our DFT code, r²SCAN single point with Bader charges (14 atoms, 400 k-points): 25 s on 16 vCPUs (AMD EPYC)."]}}